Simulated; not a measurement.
{"formula": "Ba6Lu2W3O18", "space_group": "R-3m", "property": "effective masses", "method": {"name": "r²SCAN without spin–orbit coupling or phonons, as the bare bands' conductivity masses, averaged over each edge's carriers at 300 K", "program": "The DFT code and BoltzTraP2 26.3.1", "known_error": "We have no test on bands as narrow as its holes', whose masses depend strongly on the functional, and whose real carriers often hop as small polarons, while in our tests the electrons' masses of 12 semiconductors were 8% off HSE06's."}, "notes": ["A carrier's mass is the harmonic mean over directions.", "The distance to the next band is the least at one k-point, among the states within 0.1 eV of the edge.", "Spin–orbit coupling on its heavy atoms can change the masses markedly.", "r²SCAN puts lutetium's filled 4f level too high, so it may form the valence top here or mix into it, where a real crystal's doesn't.", "Values are capped at 50 mₑ. A heavier mass is only rough, and the interpolation's noise can make it far too light.", "Coordinates of k are in the reciprocal axes of the conventional cell.", "The remaining notes are on the crystal's structure and ground state.", "In a wide-gap oxide of Ti, V, Nb, Ta, Mo or W, the gap in r²SCAN is typically 0 to 15% below the measured edge of absorption, by our tests.", "With spin–orbit coupling a gap in r²SCAN is usually too narrow, so it needn't be nearer the real one than the gap without."], "structure": {"cell": {"a": 5.856, "c": 42.671}, "sites": [["Ba", "6c", 0, 0, 0.0876], ["Ba", "6c", 0, 0, 0.1875], ["Ba", "6c", 0, 0, 0.3636], ["Lu", "6c", 0, 0, 0.2753], ["W", "3a", 0, 0, 0], ["W", "6c", 0, 0, 0.4486], ["O", "18h", 0.155, 0.845, 0.418], ["O", "18h", 0.1559, 0.8441, 0.9742], ["O", "18h", 0.1582, 0.8418, 0.5304]], "relaxed_in": "r²SCAN", "starting_structure": "a calculated one from the Materials Project"}, "values": {"electron_mass_mₑ": 1.9, "electron_masses_by_direction_mₑ": {"in the ab plane": 1.2, "along c": "over 50"}, "electron_density_of_states_mass_mₑ": 7.0, "effective_density_of_conduction_states_at_300_K_per_cm3": 4.7e+20, "conduction_bottom_at": "zone-boundary point k = (0.5, 0, 0.5)", "distance_to_the_next_conduction_band_eV": 0.04, "hole_mass_mₑ": 3.9, "hole_masses_by_direction_mₑ": {"in the ab plane": 2.9, "along c": 13}, "hole_density_of_states_mass_mₑ": 6.7, "effective_density_of_valence_states_at_300_K_per_cm3": 4.3e+20, "valence_top_at": "Γ", "distance_to_the_next_valence_band_eV": 0.0}, "ground_state": {"method": "r²SCAN", "program": "dft", "energy_above_hull_meV_per_atom": 0, "magnetic_order": "none"}, "notes_on_the_results": {"notes": ["Electrons, whose edge lies at the zone-boundary point k = (0.5, 0, 0.5): 1.25 mₑ in the ab plane and 250 along c, with a harmonic mean of 1.87. Their density-of-states mass, with all bands and valleys, is 7.04 mₑ. At the edge's own wavevector, the next band lies 0.68 eV higher. Among the states within 0.1 eV of the edge, that vertical distance falls to about 0.04 eV.", "Two bands meet at the valence top."]}, "run_times": {"this_property": ["r²SCAN single point with band energies, 5 runs (29 atoms, 25 k-points): from 10 s (bands at 19 k-points) to 72 s (bands at 320 k-points) on 16 vCPUs (AMD EPYC), summing to 4.2 min.", "BoltzTraP2, band interpolation and Boltzmann transport (29 atoms, 12 bands, 378 irreducible k-points): 5 s on 4 vCPUs (Intel Xeon).", "Together these used 67 vCPU-minutes."]}}